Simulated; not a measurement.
{"formula": "CaYRh", "space_group": "I4mm", "property": "optical response and colour of a metal", "method": {"name": "r²SCAN+rVV10", "program": "dft", "known_error": "In our tests on 21 metals, its reflectance near 633 nm missed the measured one by 4 percentage points in the median, but by 19 to 28 in copper, TiN and AuAl₂, and in an earlier test by 38 in VN."}, "notes": ["The spectrum is that of independent particles, without local fields or spin–orbit coupling. The free electrons' damping isn't calculated, but taken as 0.1 eV. The transitions between bands are smeared by 0.1 eV, and their lifetimes, which would smooth peaks and dips, are left out.", "A reflectance is a flat surface's at normal incidence, and the colour is that of its mirror reflection in daylight. They and ε are means over polarisations. The film is free-standing and has that mean ε, and the sunlight is AM1.5G. The sphere is far smaller than the wavelength, and a value for a range is a mean over photon energy.", "These are the figures of the magnetic order that is given, and can change much with that order. The plasma energy and colour can be far off if the moments are false. Local fields would change ε most for light polarised perpendicular to its layers.", "The lowest plasmon is taken as the first energy at which ε₁ rises through zero with an ε₂ under 2, or under 5 if that zero is sharp. The strongest peak of energy loss can lie far higher. Over 8 eV ε₁ often grazes zero, so the plasmon can be many eV wide, and another zero could have counted. Its energy hasn't been tested against measurement."], "caution": "The crystal's structure or ground state is in some doubt; see the notes after the results.", "values": {"unscreened_plasma_energy_of_free_electrons_eV": 3.39, "least_unscreened_plasma_energy_over_polarisations_eV": 3.27, "polarisation_of_plasmon_and_onset": "none, as they are those of the mean ε", "lowest_plasmon_eV": 11.19, "interband_onset_eV": null, "reflectance_percent": {"450 nm": 41, "550 nm": 49, "633 nm": 58, "650 nm": 59}, "permittivity_at_633_nm": {"ε1": -6.1, "ε2": 12}, "interband_ε2": {"0.5 eV": 48, "0.75 eV": 51, "1 eV": 31, "1.25 eV": 19, "1.5 eV": 16, "2 eV": 11, "3 eV": 7.3, "5 eV": 6.3}, "plasmonic_quality_−ε1/ε2_at_633_nm": 0.51, "colour_CIELAB": {"L*": 76, "a*": 4, "b*": 10, "C*": 11}, "sunlight_absorbed_by_an_opaque_piece_percent": 43, "daylight_through_a_10_nm_film_percent": 42, "width_of_hyperbolic_range_eV": 0.0, "absorption_of_a_small_sphere_in_water_um2_per_um3": {"400 to 700 nm": 28, "700 to 1350 nm": 7.1}, "mean_interband_ε2_from_800_to_2500_nm": 32}, "structure": {"cell": {"a": 3.416, "c": 13.204}, "sites": [["Ca", "2a", 0, 0, 0], ["Y", "2a", 0, 0, 0.2543], ["Rh", "2a", 0, 0, 0.6406]], "relaxed_in": "r²SCAN+rVV10", "starting_structure": "a calculated one from the Alexandria database"}, "ground_state": {"method": "r²SCAN+rVV10", "program": "dft", "energy_above_hull_meV_per_atom": 124, "magnetic_order": "ferromagnetic", "kind_of_order_is_decided_in_this_method": false}, "notes_on_the_results": {"notes": ["The free electrons' plasma energy is 3.39 eV (3.5 across c and 3.3 along c). The mean ε₁ first rises through zero at 3.42 eV, but with an ε₂ of 6.2 that is too damped to count as a plasmon. The lowest zero that is sharp, or has little loss, is the plasmon at 11.19 eV.", "Up to 8 eV, the mean ε₂ of the transitions between bands has a local peak of 7.8 at 5.6 eV. It is already over 1 at 0.3 eV, the lowest energy that is looked at, so no onset is given. A clear window, in which it stays under 1 just above the plasmon, is looked for only where the plasmon lies under 5 eV.", "At 633 nm, depending on the polarisation, it reflects 60% across c and 54% along c, a contrast of 6 points.", "The absorption of a small sphere of it in water has no strong, clear peak between 0.5 and 5 eV, but rises to 61 μm² per μm³ by 5 eV. The sphere's plasmon needs ε₁ near −3.5 and a small ε₂.", "From 2.42 eV to 2.83 eV, ε₁ is negative for one polarisation and positive for another, and that is the widest of several such stretches. But to count as hyperbolic it has to be larger in size than ε₂ in both, and no such range is 0.05 eV wide. Within that stretch it comes nearest at 2.68 eV, where ε is −1.2 + 8.2i across c and 0.45 + 7.6i along c.", "The remaining notes are on the crystal's structure and ground state.", "The magnetic order is undecided, since the lowest states are too close to rank with confidence. DFT often gives a metal weak moments that the real one lacks, so this one's may not be real."]}, "run_times": {"this_property": ["r²SCAN+rVV10 single point with independent-particle optics (3 atoms, 3,087 k-points, 57 bands, k·p interpolation between the k-points, spin-polarised): 55 s on 16 vCPUs (AMD EPYC)."]}}